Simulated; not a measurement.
{"formula": "Nb3TeI7", "space_group": "P3m1", "property": "point defect", "of": {"defect": "Te vacancy"}, "method": {"name": "DD-RSH-CAM supercell at one k-point, with the atoms held where r²SCAN+rVV10 left them after a search in PBEsol, and corrected for its size", "program": "VASP 6.6.1, with our DFT code for the band gap and the permittivities, and pydefect 0.10.1 for the correction", "known_error": "Seven anion vacancies' levels were 0.2 eV from measured ones on average."}, "notes": ["Charges from +2 to −2 were calculated, in a supercell of 55 atoms whose images lie 10.3 Å apart. There, at one mean-value k-point, away from Γ, VASP relaxed eleven defect structures with PBEsol, and then, with r²SCAN+rVV10, the best at each charge that the defect held. A relaxation stops, often at its first step in the second functional, once it is predicted to gain under 4 meV more in the first or 8 meV in the second, and that gain is counted. One that runs out of steps may have up to 50 meV left. The size correction (after Kumagai and Oba) uses a static permittivity of 7.4 to 11.0 by axis."], "caution": "Some of these results are doubtful; see the notes after them.", "structure": {"cell": {"a": 7.67, "c": 6.949}, "sites": [["Nb", "3d", 0.132, 0.868, 0], ["Te", "1a", 0, 0, 0.2971], ["I", "1b", "1/3", "2/3", 0.7865], ["I", "3d", 0.5012, 0.4988, 0.2229], ["I", "3d", 0.8309, 0.1691, 0.7363]], "relaxed_in": "r²SCAN+rVV10", "starting_structure": "a calculated one from the Materials Project"}, "values": {"host_band_gap_eV": 1.34, "stable_charges": [1, 0, -1], "transition_levels": [{"charges": "+1/0", "above_valence_band_eV": 0.43, "below_conduction_band_eV": 0.91}, {"charges": "0/-1", "above_valence_band_eV": 1.28, "below_conduction_band_eV": 0.06}]}, "ground_state": {"method": "r²SCAN+rVV10", "program": "our DFT code", "energy_above_hull_meV_per_atom": 0, "magnetic_order": "none"}, "notes_on_the_results": {"notes": ["VASP then ran DD-RSH-CAM on three of the defect's structures and on the perfect cell, with the atoms held. Those are the states that were stable in r²SCAN or might become so, and the hybrid hasn't tested any other charge. The valence-band top is the perfect cell's highest level, moved by r²SCAN's step from its k-point to the true top, and the gap of 1.3 eV is DD-RSH-CAM's by our DFT code. These values leave out spin–orbit coupling, which narrows the ground state's gap by 0.07 eV. DD-RSH-CAM's share of exact exchange falls from 100% at short range to 12% at long range, which is the inverse of the crystal's electronic permittivity, and is half way between at 0.4 Å. Where a band edge is made of d levels whose shell isn't full, DD-RSH-CAM's gap can be far too wide: by 1 to 3 eV in the monoxides from MnO to NiO (Liu et al., 2020, J. Phys.: Condens. Matter 32, 015502). In our tests it is 0.7 eV too wide in TiO₂, whose shell is empty, and in LiCoO₂, whose cobalt has no moment, it is 6.5 eV where HSE06 gives 4.2.", "As the Fermi level rises through the gap, the defect's charge goes from +1 to 0, then −1. (+1/0) lies 0.43 eV above the valence-band top and 0.91 eV below the conduction-band bottom. (0/−1) lies 1.28 eV above the valence-band top and 0.06 eV below the conduction-band bottom.", "Counting from the valence-band top, the study from r²SCAN+rVV10's energies, in HSE06's gap of 1.2 eV, has (+1/0) at 0.36 eV; (0/−1) at 1.07 eV. That puts (+1/0) 0.81 eV and (0/−1) 0.09 eV below HSE06's conduction-band bottom.", "At a charge of 0, its 3 nearest Nb (at first 2.71 Å away) move about 0.05 Å inwards. At a charge of −1, with one unpaired electron and 64% of the atoms' spin on one Nb, its 3 nearest Nb (at first 2.71 Å away) move about 0.1 Å inwards. At a charge of +1, with one unpaired electron and 76% of the atoms' spin on three Nb, its 3 nearest Nb (at first 2.71 Å away) move by under 0.05 Å on average.", "The level (0/−1) lies so near the conduction-band bottom that the charge −1 may not be stable.", "The remaining notes are on the crystal's structure and ground state.", "At its size, the gap in r²SCAN+rVV10 is typically 20 to 40% too narrow, by our tests, and can be under half the real one."]}, "run_times": {"this_property": ["Our DFT code, r²SCAN DFPT permittivity and Born charges with their ground state (11 atoms, 150 k-points, further k-points of its own for the field's response): 5 s on one H100 GPU.", "Our DFT code, RPA@r²SCAN dielectric matrix at one q-point with its ground state (11 atoms, 2 k-points, 1,477 empty bands, 150 eV screening cutoff): 49 s on 16 vCPUs (Intel Xeon).", "Our DFT code, DD-RSH-CAM single point (11 atoms, 48 k-points): 2.8 min on 16 vCPUs (Intel Xeon).", "Our DFT code, r²SCAN single point, 2 runs (11 atoms): 13 s (36 k-points) and 23 s (150 k-points) on 4 vCPUs (AMD EPYC).", "Our DFT code, r²SCAN single point with band energies (11 atoms, 80 k-points, bands at 51 k-points): 15 s on 16 vCPUs (AMD EPYC).", "Our DFT code, r²SCAN single point with band energies (11 atoms, 80 k-points, bands at 10 k-points): 17 s on 4 vCPUs (AMD EPYC).", "Our DFT code, HSE06 single point (11 atoms, 48 k-points): 76 s on 16 vCPUs (Intel Xeon).", "Our DFT code, r²SCAN single point with band energies (11 atoms, 80 k-points, bands at 4 k-points): 14 s on 4 vCPUs (Intel Xeon).", "Our DFT code, r²SCAN DFPT Γ-point phonons, permittivity and Born charges with their ground state (11 atoms, 150 k-points, further k-points of its own for the field's response): 2.4 min on 16 vCPUs (Intel Xeon).", "pydefect, finite-size charge corrections, 13 runs: 2 s each on 4 vCPUs, summing to 26 s.", "Its runs, timed or not, include those on the perfect crystal, and the semilocal search for the defect's structures."]}}